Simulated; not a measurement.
{"formula": "MgZnMnSiO6", "space_group": "Cmce", "property": "a calculation that gave no result", "of": {"calculation": "magnetocrystalline anisotropy", "settings": {"functional": "r2SCAN", "self-consistent": false}}, "method": {"name": "magnetocrystalline anisotropy, for the crystal as relaxed in r²SCAN+U (U = 1.7 eV on Mn)", "program": "dft"}, "notes": ["The remaining notes are on the crystal's structure and ground state.", "In our tests on oxides, the gap in r²SCAN with a U missed measured ones by 0.5 eV on average, and was about as often too wide as too narrow.", "r²SCAN+U can choose the wrong magnetic order, or give one to a crystal that really has none."], "caution": "The crystal's structure or ground state is in some doubt; see the notes after the results.", "structure": {"cell": {"a": 5.898, "b": 8.234, "c": 17.515}, "sites": [["Mg", "8c", 0.25, 0.25, 0], ["Zn", "8e", 0.25, 0.1148, 0.25], ["Mn", "8f", 0, 0.0142, 0.5839], ["Si", "8f", 0, 0.1312, 0.8469], ["O", "8d", 0.2938, 0, 0], ["O", "8f", 0, 0.2244, 0.5767], ["O", "8f", 0, 0.2438, 0.4191], ["O", "8f", 0, 0.2585, 0.2698], ["O", "16g", 0.2302, 0.0166, 0.8445]], "relaxed_in": "r²SCAN+U (U = 1.7 eV on Mn)", "starting_structure": "a calculated one from the Materials Project"}, "ground_state": {"method": "r²SCAN+U", "program": "dft", "energy_above_hull_meV_per_atom": 100, "magnetic_order": "ferromagnetic", "kind_of_order_is_decided_in_this_method": false}, "notes_on_the_results": {"notes": ["The anisotropy is not settled, since the spins' response to spin–orbit coupling comes out unstable. An unstable response may be the method's fault, or the calculated collinear order may be no minimum.", "The remaining notes are on the crystal's structure and ground state.", "The magnetic order is undecided, since the lowest states are too close to rank with confidence.", "The gap depends on the order: in r²SCAN+U and on the same k-points, another state, with opposed spins and no net moment, has a gap that is 0.27 eV wider."]}, "run_times": {"this_calculation": ["r²SCAN single point with force-theorem magnetic anisotropy, stopped by an error, 3 runs (40 atoms, 30 k-points, spin-polarised): 80 s to 4.5 min each on 16 vCPUs (Intel Xeon), summing to 7.8 min."]}}